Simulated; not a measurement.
{"title": "Selective deposition: a molecule's loss from a full layer of SiMe₃(OMe) [methoxytrimethylsilane] on bare Ru(0001), by heat", "notation": "A star marks what is bound to the surface. Where an atom or a bond is called the face's, it may be the layer's.", "scope": "Only a few sorts of loss were searched, and “the by-product” is whatever leaves the layer. The molecule's going back as it came isn't among them. What a scission leaves on the metal wasn't followed further.", "series": [{"series": "Selective deposition: a molecule's loss from a layer of SiMe₃(OMe) [methoxytrimethylsilane] on each surface, by heat", "what_changes": "the surface"}, {"series": "Selective deposition: a molecule's loss from a layer of each inhibitor on bare Ru(0001), by heat", "what_changes": "the inhibitor"}], "method": {"slab": "The slab was cut from the bulk crystal, with 4 atomic layers. The lowest 2 are held at the bulk's places. Its pattern was then repeated in a wider cell. It carries a layer of SiC₄H₁₁O from SiMe₃(OMe), held by C–Ru and O–Ru bonds (SiMe₃(OMe) → SiC₄H₁₁O* + ½ H₂), with 4 in the cell, or 2.5 per nm². Learned potentials proposed that packing, and it's full by our own criterion. For each sort of loss up to three molecules were tried, from the half that the potential finds better held (or the nearest pairs, for a disulfide), and the easiest is given. A weaker one may go sooner, and the last ones later. For this record DFT relaxed all but the 50 held atoms of the slab's 168 (Ru₁₀₀Si₄C₁₆H₄₄O₄), in a periodic cell of 13.49 by 13.49 Å at 120° (1.57 nm²) that is 27.5 Å high.", "dft": "Plane-wave PAW DFT, with a cutoff of 540 eV (around which the plane waves fade out), a 2×2 mesh of k-points shifted from Γ by 0.5 and 0.5 of a step, Gaussian smearing of 0.2 eV and a dipole correction. Structures were converged on r²SCAN+rVV10's own forces, to 0.03 eV/Å unless a doubt says otherwise, by our optimiser, in which a learned potential only chooses the next point. Each energy is then a single point with a search for lower electronic states, magnetic ones included. The values in optB88-vdW, rev-vdW-DF2 and RPBE are such single points on r²SCAN+rVV10's structures, and not those methods' own minima or saddles. RPBE has no dispersion term, so can put a state that dispersion binds, as it does a large adsorbed molecule, far too high.", "search_for_reactions": "The sorts of reaction were chosen by rule, from the molecule's groups and the face's sites. Each was searched with the potential PET-MAD (PET-MAD-S 1.6, learned from r²SCAN without spin), with D3(BJ) added, from many conformers at a few sites of each kind, by climbing from half-made bonds and by driving them. DFT followed the likeliest paths of the likeliest sorts, going by their tops and by how firmly their products are held. A product is its own path's, and a lower one may lie at another site. A saddle has a negative curvature in DFT, and was followed down on both sides. No barrier was searched for between the layer and a path's own start. A lower path, or another reaction altogether, may exist.", "warnings": "The optimiser's points go through the program's interface for dynamics, which can warn of a trajectory's energy whenever the search jumps to an unrelated structure. A real change of electronic state at a given structure shows against its single point, and is then listed as a doubt.", "states": "All of these are r²SCAN+rVV10's, unless a key names another method. An atom's number is its place in the cell, and a bonded neighbour is any atom within about 1.3 times the sum of the covalent radii, which at a saddle can be a mere contact. Energies count from the surface before the step, with any arriving gas far away. An imaginary wavenumber is from DFT's curvature along a direction that the optimiser's model gave, so its size is a lower limit. The dipole is the whole cell's, and is positive where its positive end is on top. Positions are those of the molecule and the atoms that hold it, with the vacuum along +z."}, "known_errors": ["This method's transition states missed our check against measurements: r²SCAN+rVV10 put 18 of 19, mostly of small molecules on silicon and metals, lower against the gas than experiments do, and was off by 0.38 eV on average (76% of their mean size, or 3.7 decades in a rate at 250 °C), and rev-vdW-DF2 by 0.30 eV (59%). A second check judged r²SCAN+rVV10's mean errors by pass marks that we fixed beforehand. Its measurements are mostly of small molecules, and its desorptions mostly of weakly bound ones, near 200 K. The 55 free-energy barriers to desorption from metals were 22% off, mostly too high, which passes, but is no better than guessing one value for all (rev-vdW-DF2 was 30% off, mostly too low, and misses). Without Au and Ag r²SCAN+rVV10's error is 32%, which would miss. The 31 on bare oxides and graphite were 18% off, which passes (rev-vdW-DF2 was 29% off, and misses). The 20 prefactors of desorption were 1.5 decades off, mostly too high, which only just passes, but is no better than guessing one value for all. The 16 free-energy barriers to a first reaction on metals were 26% off, mostly too low, which misses (rev-vdW-DF2 was 26% off, mostly too low, and misses). The 14 free-energy barriers to a layer's decomposition on metals were 51% off, mostly too high, which misses, and is no better than guessing one value for all (rev-vdW-DF2 was 50% off, and misses). The worst was four times too high, in a perfect layer that left its fragments no free site, and 3 more layers gave no value. The 10 chances that a precursor reacts at a collision were 4.2 decades off, too high in 8, which misses, and is no better than guessing one value for all (rev-vdW-DF2 was 4.0 decades off, too high in 8, and misses). About half of those references are our estimates from the dose that saturates a face, whereas the calculation is for its best site. The 12 chances that H₂ or CH₄ reacts at a collision with a metal were 1.6 decades off, too high in 12, which passes (rev-vdW-DF2 was 1.0 decades off, too high in 10, and passes). The 43 full layers' densities were 27% off, which misses. On metals the outcome was right for 42 of 43 molecules that react on heating, and 18 of 27 that leave whole, which misses. Another 5 of its slowest cases hadn't ended. No rate was checked for a precursor of Mo, Ru or Hf, on a native oxide, or for any precursor on a layer.", "Outside the rates, energies are electronic ones, extrapolated to no smearing, with no zero-point, thermal or entropy terms and no spin–orbit coupling. They hold for this slab and coverage, and the slab's size wasn't varied for this case.", "The layer is one small, perfect patch, and its neighbours' rearranging adds noise to every energy. A molecule beside a gap, a step or an earlier loss may go much sooner. One that has made further bonds to the face or to its neighbours, which this layer leaves out, may go much later.", "These are calculated steps on ideal slabs, and no forecast of whether or where a film grows, even where the methods agree. A rule that we built on such steps called 22 of 50 published cases of selective deposition rightly (44%), where always saying “no selectivity” gets 25."], "doubts": ["Only the scission of one of each molecule's Si–C bonds was searched. Its other bonds may part far sooner.", "Some of these results are doubtful; see the notes after them."], "reactions": [{"sort": "Si–C scission", "equation": "C₄H₁₁OSi* → CH₂* + C₃H₉OSi*", "reacting_bonds": {"where_the_path's_search_began": "with the Si brought to a Ru atom bonded to one C and nine Ru, for the first molecule that was tried", "bonds_to_break": ["Si135–C136"], "pairs_that_the_search_drew_together": ["Si135–Ru96"], "bonds_free_to_break_or_stay": ["O148–Ru92"]}, "outcome": "One saddle was found on the path.", "doubts": ["Some of these results are doubtful; see the notes after them."], "values": [{"quantity": "energy of the highest saddle, from the surface before it", "eV": {"r²SCAN+rVV10": 0.18, "optB88-vdW": 0.23, "rev-vdW-DF2": 0.17, "RPBE": 0.3}, "agreement": "The slab's 3 methods with dispersion agree on the sign, and span 0.06 eV, or 33% of r²SCAN+rVV10's value. RPBE, without dispersion, has the same sign as r²SCAN+rVV10."}, {"quantity": "reaction energy with all the products on the surface, from the surface before it", "eV": {"r²SCAN+rVV10": -0.52, "optB88-vdW": -0.34, "rev-vdW-DF2": -0.47, "RPBE": -0.12}, "agreement": "The slab's 3 methods with dispersion agree on the sign, and span 0.18 eV, or 35% of r²SCAN+rVV10's value. RPBE, without dispersion, has the same sign as r²SCAN+rVV10."}], "states": [{"state": "the path's start", "is": "a minimum", "energy_eV": 0.16, "lengths_Å": {"Si135–C136": 1.86, "Si135–Ru96": 3.79, "O148–Ru92": 2.32}, "other_bonds_since_the_reactants": "Ru96–C136 and Ru96–H137 parted"}, {"state": "the saddle", "is": "a saddle", "energy_eV": 0.18, "lengths_Å": {"Si135–C136": 1.93, "Si135–Ru96": 3.69, "O148–Ru92": 2.27}, "imaginary_wavenumber_per_cm": 93, "bonded_neighbours_Å": {"Ru92": "O148 2.27, 9 Ru at 2.58 to 2.73", "Ru96": "9 Ru at 2.54 to 2.74", "Si135": "O148 1.73, C143 1.87, C139 1.88, C136 1.93, Ru91 2.81", "C136": "H138 1.12, H137 1.13, Si135 1.93, Ru91 2.11, Ru100 2.35, Ru95 2.45", "O148": "C147 1.43, Si135 1.73, Ru92 2.27"}, "bader_charges_e": {"Ru92": 0.15, "Ru96": -0.02, "Si135": 2.95, "C136": -1.07, "O148": -1.38}, "work_function_eV": 3.21, "dipole_e_Å": 1.69, "other_bonds_since_the_reactants": "Ru95–C136 formed, and Ru96–C136 and Ru96–H137 parted"}, {"state": "the path's end", "is": "a minimum", "energy_eV": -0.52, "lengths_Å": {"Si135–C136": 2.71, "Si135–Ru96": 3.37, "O148–Ru92": 2.19}, "bonded_neighbours_Å": {"Ru92": "O148 2.19, 9 Ru at 2.57 to 2.75", "Ru96": "9 Ru at 2.55 to 2.74", "Si135": "O148 1.73, C143 1.89, C139 1.89, Ru91 2.37", "C136": "H138 1.10, H137 1.22, Ru95 2.03, Ru91 2.08, Ru100 2.17", "O148": "C147 1.42, Si135 1.73, Ru92 2.19"}, "bader_charges_e": {"Ru92": 0.16, "Ru96": 0.0, "Si135": 2.41, "C136": -0.53, "O148": -1.37}, "work_function_eV": 3.29, "dipole_e_Å": 1.62, "other_bonds_since_the_reactants": "Ru91–Si135, Ru95–C136 and Ru100–H137 formed, and Ru96–C136 and Ru96–H137 parted"}], "positions_Å": {"the saddle": "Ru91 8.09 7.77 12.31; Ru92 5.43 7.83 12.34; Ru95 10.75 7.78 12.32; Ru96 6.73 10.14 12.26; Ru100 9.43 10.08 12.33; Si135 7.60 7.93 15.08; C136 9.12 8.46 14.01; H137 9.22 9.56 14.29; H138 10.01 7.93 14.43; C139 7.52 9.31 16.35; C143 7.93 6.32 15.96; C147 4.91 7.95 15.51; O148 5.96 7.86 14.54", "the path's end": "Ru91 8.07 7.76 12.51; Ru92 5.37 7.81 12.33; Ru95 10.82 7.75 12.34; Ru96 6.72 10.14 12.28; Ru100 9.44 10.11 12.31; Si135 7.11 7.79 14.67; C136 9.56 8.50 13.76; H137 9.43 9.68 14.03; H138 9.79 8.18 14.78; C139 7.16 9.41 15.64; C143 7.64 6.49 15.93; C147 4.41 8.13 15.37; O148 5.40 7.59 14.51"}, "notes_on_the_results": {"doubts": ["Its top has no imaginary vibration among the atoms that were moved, so it's very flat, or needs more of the face to move."]}}], "rates": {"about": "Rates are by transition-state theory, from each named method's energies on r²SCAN+rVV10's structures, with a value for each temperature. The spread is the range of the methods' logarithms. rev-vdW-DF2 and optB88-vdW are close kin, so their agreement shows little. Gases are ideal, with their translation, rigid rotation, symmetry number and spin. Estimated vibrations come from a rule of ours, which turns a gas's rigid motions into soft vibrations and is fitted to calculated ones, so their prefactors are only typical ones. On 919 calculated states, most of them outside that fit, it misses the free energy's thermal part by 12% on average (about 13-fold in a rate at 280 °C), and by far more with bulky ligands, so it's shifted to match a like calculated state where there is one. “At once” marks a constant over kT/h, about 10¹³ s⁻¹, where this theory fails and no spread is given. A reaction's rate is how fast an unreacted site is converted for good, if that were its only reaction. A product can fall back until its by-product leaves, or until a further step uses it up, which is assumed to take a second. Only the time that a site spends unreacted is counted, so a rate can exceed that step's. Tunnelling, other conformers and a weakly bound molecule's free gliding are left out, so the spread isn't the whole error. These are single steps on an ideal face, and not rates of growth.", "celsius": [150, 250, 350, 450], "reactions": [{"equation": "C₄H₁₁OSi* → CH₂* + C₃H₉OSi*", "note": "By r²SCAN+rVV10 at 150 °C its product mostly falls back, so its rate rests on the assumed further step, and would be higher if that is quicker, as when its parts move apart on the metal or one of them desorbs.", "vibrations": "estimated", "over_its_transition_state": {"log10_prefactor_per_second_at_250_C": 13.5, "arrhenius_activation_energy_eV_at_250_C": {"r²SCAN+rVV10": 0.23, "rev-vdW-DF2": 0.22, "optB88-vdW": 0.27}, "log10_rate_constant_per_second": {"r²SCAN+rVV10": [10.7, 11.3, 11.6, 11.9], "rev-vdW-DF2": [10.9, 11.4, 11.7, 12.0], "optB88-vdW": [10.3, 10.9, 11.3, 11.6], "spread": [0.6, 0.5, 0.4, 0.4]}}, "log10_reverse_rate_constant_per_second": {"r²SCAN+rVV10": [3.2, 5.2, 6.5, 7.5], "rev-vdW-DF2": [4.0, 5.8, 7.0, 7.9], "optB88-vdW": [4.9, 6.5, 7.6, 8.5], "spread": [1.7, 1.3, 1.1, 1.0]}, "log10_rate_of_first_reaching_its_product_per_site_per_second": {"r²SCAN+rVV10": [10.7, 11.3, 11.6, 11.9], "rev-vdW-DF2": [10.9, 11.4, 11.7, 11.9], "optB88-vdW": [10.3, 10.9, 11.3, 11.6], "spread": [0.6, 0.5, 0.4, 0.3]}, "log10_rate_per_site_per_second": {"r²SCAN+rVV10": [7.6, 6.1, 5.1, 4.4], "rev-vdW-DF2": [6.9, 5.6, 4.7, 4.0], "optB88-vdW": [5.4, 4.4, 3.7, 3.1], "spread": [2.2, 1.7, 1.4, 1.3]}}]}, "notes_on_the_results": {"doubts": ["In C₄H₁₁OSi* → CH₂* + C₃H₉OSi* nothing was followed to the gas. Its products lie where the path ended, which may be far above their lowest places. So the molecule may decompose nearly as fast as it crosses that top.", "Of the layer's molecules, 2 broke further as it was packed. Only the others were tried, and the best held of those where the better-held half has none."]}, "run_times": ["r²SCAN+rVV10 relaxation, with the learned potential PET-MAD choosing the steps, 2 runs (168 atoms): 347 to 409 s each on 16 vCPUs (AMD EPYC).", "r²SCAN+rVV10 single point, with a search for lower electronic states, 5 runs (168 atoms): 1,694 to 4,040 s each on 16 vCPUs (AMD EPYC, Intel Xeon).", "search for the step's paths with the learned potential PET-MAD and D3(BJ) (168 atoms): 3,350 s on 32 vCPUs (AMD EPYC).", "r²SCAN+rVV10 search for saddles and their ends in the DFT code, with the learned potential PET-MAD choosing the steps (168 atoms): 1,331 s on 16 vCPUs (AMD EPYC).", "rev-vdW-DF2 single point, with a search for lower electronic states (168 atoms): 840 s on 16 vCPUs (AMD EPYC).", "optB88-vdW single point, with a search for lower electronic states (168 atoms): 2,240 s on 16 vCPUs (Intel Xeon).", "RPBE single point, with a search for lower electronic states (168 atoms): 777 s on 16 vCPUs (AMD EPYC).", "rev-vdW-DF2 single points on 2 structures in the DFT code, with a search for lower electronic states (168 atoms): 2,033 s on 16 vCPUs (AMD EPYC).", "optB88-vdW single points on 2 structures in the DFT code, with a search for lower electronic states (168 atoms): 2,579 s on 16 vCPUs (Intel Xeon).", "RPBE single points on 2 structures in the DFT code, with a search for lower electronic states (168 atoms): 1,773 s on 16 vCPUs (Intel Xeon).", "r²SCAN+rVV10 force constants by finite differences in the DFT code, 4 runs (168 atoms): 418 to 3,562 s each on 16 vCPUs (AMD EPYC, Intel Xeon)."]}